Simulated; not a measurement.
{"property": "migration barrier, by several methods", "host": "AlN", "host_structure": "wurtzite", "defect": "interstitial B", "charge": -1, "unpaired_electrons": 2, "definition": "The highest point of the lowest path that was found on which the guest can travel without end in at least one direction, counted from the defect's lowest form (a form is a relaxed local minimum), at a fixed charge and spin. As for diffusion in equilibrium, the path needn't pass through that form, though a guest that starts there has to get out of it first. The guest may take a host atom's site while that atom stays beside it (within 3.3 Å for the lowest form, unless the path has a lower one, and about 4.7 Å on the way, or 0.3 Å more in the larger cell). It leaves out the energy to form the defect, and any trapping at others. That path is r²SCAN's, for travel within the (0 0 1) plane. A rough first look in r²SCAN tried the charges +3, +1 and −1. This one was taken as the lowest of those over part of the gap. It needn't be the stable one at a given Fermi level.", "in_every_method": "The structures are r²SCAN's, in fixed supercells on the host's r²SCAN lattice, and the other methods' values are at those. A method shares the doubts of those that it builds on. There is no zero-point, thermal or spin–orbit term, and the two functionals have no added dispersion term. The number of unpaired electrons is held. A charged cell has a uniform background, and no correction, which would nearly cancel in a barrier.", "check_against_measurements": "Only the two functionals were set against measurements of anything like this defect. The search can miss a lower form or path, which no later method would mend, and a measured barrier can include trapping or be along a harder direction.", "methods": [{"method": "r²SCAN", "program": "dft", "how": "Plane-wave PAW DFT, on the host's r²SCAN lattice, with the supercell fixed and all atoms free. Forms were relaxed from many starts and joined by climbing-image elastic bands, in r²SCAN at 420 eV, in 96 sites with one mean-value k-point. The search then went on from its low forms and hops in 300 sites with the Γ point. In all it took 235 relaxations and 193 bands in r²SCAN. r²SCAN's barrier is from single points on the deciding structures, at 520 eV with one mean-value k-point. Those runs were made earlier, and aren't among the times below.", "known_error": "It missed 10 loosely measured barriers of interstitials, most in nitrides, by 0.43 eV on average (at worst 1.15 too low).", "doubts": ["Some of these results are doubtful; see the notes after them."], "barrier_eV": 1.88, "notes_on_the_results": {"doubts": ["If the spin changes on the way, to 0 unpaired electrons, the barrier in r²SCAN could be as low as 0.70 eV. The crossing between the spins wasn't calculated.", "In HSE06 the form with 0 unpaired electrons is 0.08 eV lower, and its own barrier is 0.64 eV. That was in the earlier runs, in which HSE06 also relaxed the structures."]}}, {"method": "HSE06", "program": "dft", "how": "r²SCAN's value, plus the change from r²SCAN to HSE06 in self-consistent single points, in 96 sites at 520 eV with one mean-value k-point.", "known_error": "With its own structures it did about as well as r²SCAN on those.", "barrier_eV": 2.0}, {"method": "RPA+ on r²SCAN's orbitals", "program": "dft", "how": "r²SCAN's value, plus the change from r²SCAN to exact exchange with random-phase correlation and a local short-range correction, evaluated once on r²SCAN's orbitals. That is for the whole cell of 96 sites at 500 eV, without the cores' correlation, at the one k-point (½, ½, 0).", "known_error": "It wasn't checked on this sort of defect, and was no nearer than r²SCAN to other guests' measured barriers. Another k-point moved its change by up to 0.24 eV in a test with a small gap, and by 0.03 or less in four others.", "barrier_eV": 1.97, "each_run_with_its_scf": ["12.3 minutes on 32 vCPUs, with 21 GiB", "12.8 minutes on 32 vCPUs, with 21 GiB"]}, {"method": "RPA+ on HSE06's orbitals", "program": "dft", "how": "HSE06's value, plus the change from HSE06 to exact exchange with random-phase correlation and a local short-range correction, evaluated once on HSE06's orbitals. That is for the whole cell of 96 sites at 500 eV, without the cores' correlation, at the one k-point (½, ½, 0).", "known_error": "It wasn't checked on this sort of defect, and was no nearer than r²SCAN to other guests' measured barriers. Other k-points moved its change by up to 0.05 eV in five hops in Si and Ge.", "doubts": ["Some of these results are doubtful; see the notes after them."], "barrier_eV": 1.96, "each_run_with_its_scf": ["15.5 minutes on 32 vCPUs, with 34 GiB", "15.2 minutes on 32 vCPUs, with 33 GiB"], "notes_on_the_results": {"doubts": ["The program warned of lost_moment, as given below."]}}, {"method": "CCSD(T) embedded in RPA+", "program": "dft", "how": "The value in RPA+ on HSE06's orbitals, plus the change when coupled cluster with singles, doubles and perturbative triples replaces it for 28 electrons on and around 1 B, 3 N and 8 Al, in the same cell and at the same k-point. It keeps about 8 to 11 virtual natural orbitals for each occupied one, with an MP2 correction for more. The rest of the crystal stays in RPA+.", "known_error": "It wasn't checked on this sort of defect, and was no nearer than r²SCAN to other guests' measured barriers. A larger region or more virtual orbitals moved it by up to 0.03 eV in five simple closed-shell hops.", "doubts": ["Some of these results are doubtful; see the notes after them."], "barrier_eV": 1.96, "each_run_with_its_scf_and_rpa": ["28.6 minutes on 32 vCPUs, with 40 GiB", "27.0 minutes on 32 vCPUs, with 40 GiB"], "notes_on_the_results": {"doubts": ["The program warned of lost_moment, as given below."]}}], "warnings_in_those_runs": {"lost_moment": "In an SCF for embedding: An atom or the cell lost its initial magnetic moment.", "correlation_precision": "With these settings, the correlated method runs partly below double precision."}, "structures": {"about": "r²SCAN's places in the smaller cell, in Å, of the atoms near the change, at the minimum and then at the saddle, where like atoms are paired by nearness. The saddle needn't lie beside the minimum, so the arrows needn't show a single hop, and an atom's periodic image may be nearer to the guest than the place that is shown. A star marks CCSD(T)'s region.", "unit_cell_ang": [[3.107, 0.0, 0.0], [-1.553, 2.69, 0.0], [0.0, 0.0, 4.978]], "supercell_ang": [[0.0, 0.0, 9.957], [0.0, 10.762, 0.0], [-9.32, 5.381, 0.0]], "atoms": ["B* 0.00 0.00 0.00 → 1.55 0.57 -0.01", "N* -0.01 0.00 1.41 → -0.17 0.02 0.47", "Al* -1.64 -0.94 1.14 → -1.63 -0.91 1.05", "N* 3.12 -0.01 0.46 → 3.27 0.02 0.47", "Al* 0.00 0.00 -1.90 → 0.09 0.02 -1.48", "Al* 0.00 1.89 1.14 → 0.03 1.84 1.06", "Al* 1.63 -0.94 1.14 → 1.55 -1.01 1.13", "Al* 0.00 0.00 3.35 → -0.02 0.00 3.51", "Al* 3.06 -0.02 -1.47 → 3.01 0.02 -1.48", "Al* 3.10 1.79 1.03 → 3.07 1.84 1.06", "Al* 1.51 2.66 -1.47 → 1.55 2.53 -1.36", "N* 1.55 2.71 0.46 → 1.55 2.90 0.53", "N 0.00 1.93 3.06 → 0.00 1.80 2.95", "N -1.67 -0.96 3.06 → -1.58 -0.91 2.95", "N 1.67 -0.96 3.06 → 1.55 -0.93 2.98", "N 1.62 -0.93 -2.24 → 1.55 -1.01 -2.19", "N 0.00 1.87 -2.24 → -0.06 1.81 -2.11", "N 3.10 1.79 -2.03 → 3.16 1.81 -2.11", "N -1.62 -0.93 -2.24 → -1.53 -0.89 -2.05", "N -3.12 -0.01 0.46 → -3.15 0.00 0.45", "N -1.55 2.71 0.46 → -1.54 2.71 0.45", "N -1.57 -2.70 0.46 → -1.58 -2.69 0.45", "N 1.57 -2.70 0.46 → 1.55 -2.72 0.45"]}, "run_times": ["r²SCAN single point, in the DFT code, 2 runs (97 atoms): 16 s each on 16 vCPUs (AMD EPYC).", "HSE06 single point, in the DFT code, 2 runs (97 atoms): 61 to 68 s each on 16 vCPUs (AMD EPYC).", "RPA+ single point on r²SCAN's orbitals, in the DFT code, 2 runs (97 atoms): 743 to 772 s each on 32 vCPUs (AMD EPYC).", "RPA+ single point on HSE06's orbitals, in the DFT code, 2 runs (97 atoms): 911 to 931 s each on 32 vCPUs (AMD EPYC).", "CCSD(T) within RPA+ single point on HSE06's orbitals, in the DFT code, 2 runs (97 atoms): 1,622 to 1,717 s each on 32 vCPUs (AMD EPYC)."]}